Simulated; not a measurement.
{"formula": "BaCa(BO3)F", "space_group": "Cm", "property": "Bader charges", "method": {"name": "r²SCAN, with Bader's analysis of the density", "program": "our DFT code", "known_error": "In our tests on over 100 crystals, our DFT code's and VASP's mean charges of an element differed by 0.01 e in the median, and by about 0.3 e at most, in perchlorates, where our DFT code's match a calculation with all the electrons."}, "notes": ["A Bader charge is not an oxidation state: in a salt it's usually smaller, and in an alloy it also counts how the atoms share the space.", "Our own script averages the atoms' charges, and gives any maximum of the density on a bond between two like atoms of a non-metal or metalloid to those atoms.", "The remaining notes are on the crystal's structure and ground state.", "The gap in r²SCAN is typically 20 to 30% too narrow, by our tests."], "structure": {"cell": {"a": 8.764, "b": 15.894, "c": 4.416, "beta": 90.69}, "sites": [["Ba", "2a", 0, 0, 0], ["Ba", "4b", 0.0787, 0.3494, 0.9376], ["Ca", "2a", 0.3355, 0, 0.4914], ["Ca", "4b", 0.4087, 0.3056, 0.4378], ["B", "2a", 0.7095, 0, 0.4639], ["B", "4b", 0.2193, 0.1629, 0.4528], ["O", "2a", 0.5913, 0, 0.6677], ["O", "4b", 0.1203, 0.0951, 0.4674], ["O", "4b", 0.1611, 0.244, 0.4467], ["O", "4b", 0.2697, 0.4252, 0.3629], ["O", "4b", 0.3756, 0.1508, 0.4449], ["F", "2a", 0.3105, 0, 0.9903], ["F", "4b", 0.4001, 0.3069, 0.9363]], "relaxed_in": "r²SCAN", "starting_structure": "a calculated one from the Materials Project"}, "values": {"mean_charges_e": {"Ba": 1.66, "Ca": 1.61, "B": 2.39, "O": -1.6, "F": -0.85}, "mean_basin_volumes_Å3": {"Ba": 24.8, "Ca": 11.0, "B": 1.8, "O": 16.4, "F": 15.6}}, "ground_state": {"method": "r²SCAN", "program": "our DFT code", "energy_above_hull_meV_per_atom": 7, "magnetic_order": "none"}, "notes_on_the_results": {"notes": ["The remaining notes are on the crystal's structure and ground state.", "The crystal's relaxation began in space group P1 with 21 atoms in the primitive cell, and ended within 0.03 Å of the higher symmetry of space group Cm."]}, "run_times": {"this_property": ["Our DFT code, r²SCAN single point with Bader charges (21 atoms, 144 k-points): 28 s on 16 vCPUs (AMD EPYC)."]}}